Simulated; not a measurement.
{"formula": "AuSb4", "space_group": "P2_1/c", "property": "electric field gradients and quadrupole couplings", "method": {"name": "r²SCAN+rVV10", "program": "dft", "known_error": "These runs use's own PAW data, which differ from the ground state's."}, "notes": ["The gradients are for atoms at rest. Vzz is the tensor's principal value of largest size. A coupling is the size of eQVzz/h, for the isotope's tabulated quadrupole moment Q (Stone, IAEA, INDC(NDS)-0833, 2021). A site's number counts its element's sites in the structure's order.", "Spin–orbit coupling is left out, which can move the gradients at and beside Au and Sb. In our tests it moved some heavy elements' by next to nothing, and Bi's in Bi₂Se₃ by over half."], "caution": "Some of these results are doubtful; see the notes after them.", "values": {"sites": {"Au": {"Vzz_1e21_V_per_m2": 10.2, "asymmetry": 0.84, "Vzz_axis": "at 89° to its shortest bond (to Sb)", "isotope": "197Au", "quadrupole_coupling_size_MHz": 136, "highest_NQR_line_MHz": 75.3}, "Sb1": {"Vzz_1e21_V_per_m2": -8.12, "asymmetry": 0.63, "isotope": "121Sb", "quadrupole_coupling_size_MHz": 107, "highest_NQR_line_MHz": 30.0}, "Sb2": {"Vzz_1e21_V_per_m2": -9.29, "asymmetry": 0.67, "isotope": "121Sb", "quadrupole_coupling_size_MHz": 122, "highest_NQR_line_MHz": 34.1}}}, "structure": {"cell": {"a": 6.039, "b": 6.005, "c": 7.967, "beta": 101.01}, "sites": [["Au", "2a", 0, 0, 0], ["Sb", "4e", 0.2056, 0.1874, 0.75], ["Sb", "4e", 0.362, 0.6705, 0.0616]], "relaxed_in": "r²SCAN+rVV10", "starting_structure": "a calculated one from the Alexandria database"}, "ground_state": {"method": "r²SCAN+rVV10", "program": "dft", "energy_above_hull_meV_per_atom": 80, "magnetic_order": "none"}, "notes_on_the_results": {"notes": ["By Löwdin's projections in the DFT code, Au's d orbitals hold 9.61 electrons, and dxy + dx²−y² − (dxz + dyz)/2 − dz² is −0.06, with z along the axis of Vzz. These counts move charge from anions to cations, so they compare only between sites with like neighbours, and to about 0.03 electron. A positive imbalance makes Vzz more positive, but uneven p orbitals, which aren't counted, often outweigh it.", "The gradient at Au is less sure than the known error says. Those of linear gold(I) were 11 to 38% too small, and those of square-planar gold(III) up to 1.9 mm/s off, most of all where the measured one is near zero.", "At Sb1 and Sb2, a coarser mesh of k-points may change the gradient by up to a quarter, or by 0.04 × 10²¹ V/m² where it is small.", "Where the asymmetry is near 1, Vzz's sign and axis say little."]}, "run_times": {"this_property": ["r²SCAN+rVV10 single point with electric field gradients (10 atoms, 1,440 k-points): 73 s on 16 vCPUs (Intel Xeon).", "r²SCAN+rVV10 single point with electric field gradients on a coarser k-mesh as a check (10 atoms, 672 k-points): 3.8 min on 4 vCPUs (Intel Xeon).", "r²SCAN+rVV10 single point (10 atoms, 336 k-points): 21 s on 16 vCPUs (AMD EPYC).", "Together these used 40 vCPU-minutes."]}}